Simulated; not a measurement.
{"formula": "Cu2ZnHfS4", "space_group": "I-42m", "property": "effective masses", "method": {"name": "r²SCAN without spin–orbit coupling or phonons, as the bare bands' conductivity masses, averaged over each edge's carriers at 300 K", "program": "The DFT code and BoltzTraP2 26.3.1", "known_error": "We have no test on bands as narrow as its holes', whose masses depend strongly on the functional, and whose real carriers often hop as small polarons, while in our tests the electrons' masses of 12 semiconductors were 8% off HSE06's."}, "notes": ["A carrier's mass is the harmonic mean over directions.", "The distance to the next band is the least at one k-point, among the states within 0.1 eV of the edge.", "Spin–orbit coupling splits a degenerate valence top, and can make the holes' density-of-states mass lighter.", "Values are capped at 50 mₑ. A heavier mass is only rough, and the interpolation's noise can make it far too light.", "Coordinates of k are in the reciprocal axes of the conventional cell.", "The remaining notes are on the crystal's structure and ground state.", "r²SCAN puts Cu's and Ag's filled d levels too high, so such a compound's gap is typically 0.6 to 1.1 eV too narrow, and can close."], "structure": {"cell": {"a": 5.451, "c": 10.617}, "sites": [["Cu", "4d", 0, 0.5, 0.25], ["Zn", "2a", 0, 0, 0], ["Hf", "2b", 0, 0, 0.5], ["S", "8i", 0.2445, 0.2445, 0.1306]], "relaxed_in": "r²SCAN", "starting_structure": "a calculated one from the Alexandria database"}, "values": {"electron_mass_mₑ": 0.92, "electron_masses_by_direction_mₑ": {"in the ab plane": 0.62, "along c": "over 50"}, "electron_density_of_states_mass_mₑ": 2.0, "effective_density_of_conduction_states_at_300_K_per_cm3": 7e+19, "conduction_bottom_at": "zone-boundary point k = (0, 0, 1)", "distance_to_the_next_conduction_band_eV": 0.28, "hole_mass_mₑ": 3.2, "hole_masses_by_direction_mₑ": {"in the ab plane": 2.6, "along c": 5.9}, "hole_density_of_states_mass_mₑ": 8.4, "effective_density_of_valence_states_at_300_K_per_cm3": 6.1e+20, "valence_top_at": "zone-boundary point k = (0, 0, 1)", "distance_to_the_next_valence_band_eV": 0.0}, "ground_state": {"method": "r²SCAN", "program": "dft", "energy_above_hull_meV_per_atom": 69, "magnetic_order": "none"}, "notes_on_the_results": {"notes": ["Electrons, whose edge lies at the zone-boundary point k = (0, 0, 1): 0.62 mₑ in the ab plane and 64 along c, with a harmonic mean of 0.92. Their density-of-states mass, with all bands and valleys, is 1.98 mₑ. At the edge's own wavevector, the next band lies 0.33 eV higher. Among the states within 0.1 eV of the edge, that vertical distance falls to about 0.28 eV.", "Two bands meet at the valence top, to within 5 meV."]}, "run_times": {"this_property": ["r²SCAN single point with band energies, 2 runs (8 atoms, 75 k-points): 9 s (bands at 1 k-point) and 16 s (bands at 46 k-points) on 4 vCPUs (AMD EPYC).", "r²SCAN single point with band energies, 4 runs (8 atoms, 75 k-points): from 13 s (bands at 252 k-points) to 26 s (bands at 320 k-points) on 16 vCPUs (AMD EPYC), summing to 70 s.", "BoltzTraP2, band interpolation and Boltzmann transport (8 atoms, 5 bands, 512 irreducible k-points): 8 s on 4 vCPUs (AMD EPYC).", "Together these used 21 vCPU-minutes."]}}